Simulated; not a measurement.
{"formula": "NaPu2Cl6", "space_group": "P4_2/mnm", "property": "refractive index and optical absorption", "method": {"name": "r²SCAN+rVV10 by independent particles, moved to HSE06's gap, without excitons, local fields, phonons or spin–orbit coupling", "program": "dft"}, "notes": ["Coordinates of k are in the reciprocal axes of the conventional cell.", "The remaining notes are on the crystal's structure and ground state.", "A partly filled 5f shell has several states in r²SCAN, and a calculation can end in one that is up to 0.1 eV per atom above the lowest, with another gap and another ranking of the magnetic orders. In our tests, r²SCAN put plutonium's dihalides, Pu₂Cl₅ and Pu₂Br₅ 50 to 150 meV per atom below mixtures of the metal and the trihalide. That is doubtful, since a study of the phase diagram of Pu and PuCl₃ found no lower chloride (Los Alamos report LADC-5728).", "r²SCAN puts the filled 5f levels of plutonium too high and the empty ones too low, so the real gap may be much wider than r²SCAN's, as it was by 1.5 to 2 eV in our tests of three dioxides.", "The ground state's two gaps alone don't show whether spin–orbit coupling has inverted the bands.", "r²SCAN+rVV10 can choose the wrong magnetic order, or give one to a crystal that really has none."], "caution": "Some of these results are doubtful; see the notes after them.", "structure": {"cell": {"a": 6.461, "c": 12.815}, "sites": [["Na", "2a", 0, 0, 0], ["Pu", "4e", 0, 0, 0.3344], ["Cl", "4f", 0.3021, 0.3021, 0], ["Cl", "8j", 0.3036, 0.3036, 0.3347]], "relaxed_in": "r²SCAN+rVV10", "starting_structure": "a calculated one from the Alexandria database"}, "values": {"refractive_index_at_589_nm": null, "onset_of_direct_absorption_at_1_per_μm_eV": null}, "ground_state": {"method": "r²SCAN+rVV10", "program": "dft", "energy_above_hull_meV_per_atom": 99, "magnetic_order": "ferromagnetic"}, "notes_on_the_results": {"notes": ["The unshifted direct gap is under 0.15 eV. The dipoles grow as one over that gap, and a shift doesn't shrink them, so the absorption near the edge can be far too high. So none of the figures in these notes is given as a value.", "Optical spectrum by independent particles, in the DFT code with r²SCAN+rVV10, without excitons, local fields, phonons or spin–orbit coupling. Every transition is moved up by 0.24 eV, which makes the least direct gap 0.38 eV, as in HSE06. The band gap in HSE06 is 0.36 eV, and without phonons nothing is absorbed between the two.", "The transition across r²SCAN+rVV10's least direct gap, at a point near k = (0.26, 0.26, 0), is weak: its Kane energy 2|p|²/m is 0.01 eV, as a mean over polarisations (0.00 across c and 0.04 along c). That is summed over the 2 transitions within about 0.03 eV of the lowest. No transition at that point up to 3.0 eV higher has a mean Kane energy of 1 eV. But absorption is strong just above that gap, from transitions at other k-points, so this one doesn't describe the edge, which is given no Kane energy.", "Averaged over polarisations, absorption reaches 1 per μm (10⁴ cm⁻¹) at 0.38 eV, which is 0.03 eV above the band gap of 0.36 eV, and 10 per μm at 0.38 eV. At 589 nm (2.10 eV) it is 1.5 per μm.", "Some polarisation reaches 1 per μm at 0.38 eV, and at 0.61 eV all of them do, a spread of 0.23 eV. By axis, it is first reached at 0.61 eV across c and 0.38 eV along c.", "Up to 7 eV, the mean ε₂, smoothed by 0.1 eV, has peaks of 1.8 at 2.7 eV and 1.1 at 3.2 eV.", "With the ions held, the mean permittivity is 9.33 in the static limit, for a long-wave index of 3.06 and a birefringence of 2.450. At 589 nm the mean refractive index is 1.88 (1.85 across c and 1.94 along c), with a birefringence of 0.094. That photon's energy lies above the direct gap, so the index there is the real part of a complex one, and can change fast with the wavelength. The mean index rises by 0.1127 from 656 to 486 nm, for an Abbe number of 7.8, which doesn't count, since the crystal absorbs at or near those wavelengths.", "Sunlight (AM1.5G) offers 67.5 mA/cm² above the band gap of 0.36 eV, of which a film 500 nm thick on a mirror, with no reflection at its front, absorbs 43.7. With only the radiative loss of a perfect absorber with that gap, the film's efficiency would be 4.5%.", "The shift exceeds the gap that it corrects, so the strength of the absorption near the edge is uncertain. In a magnet one shift for all transitions is crude, and those within an ion's own shell, which colour many such crystals, are missing. With Pu, spin–orbit coupling could lower the edge by anything from almost nothing to about 1.2 eV, and no value from this spectrum is corrected for that. If p, d or f levels of Pu form a band edge, spin–orbit coupling mixes them, which can brighten a weak or forbidden transition, though not one that parity forbids, and can shrink the spread between polarisations. r²SCAN+rVV10 misplaces the f levels of Pu, so the transitions from or to them are unreliable.", "The remaining notes are on the crystal's structure and ground state.", "The crystal lies 99 meV per atom above another structure of this formula, one from our own calculations in space group P-3.", "The ground state's moments on plutonium are the spins alone, without the orbital moments that spin–orbit coupling brings. The real moments on plutonium, and their order, may be quite different, or they may vanish."], "on_the_method": {"known_error": "Our tests don't cover a spectrum that fails its checks."}}, "run_times": {"this_property": ["HSE06 single point with band energies, 2 runs (18 atoms, 18 k-points, spin-polarised): 6.7 min (bands at 5 k-points) and 7.0 min (bands at 3 k-points) on 16 vCPUs (Intel Xeon).", "HSE06 single point with band energies (18 atoms, 18 k-points, bands at 5 k-points, spin-polarised): 15 min on 32 vCPUs (Intel Xeon).", "PBEsol+U single point, 2 runs (18 atoms, 8 k-points, spin-polarised): 28 to 31 s each on 4 vCPUs (Intel Xeon).", "PBEsol+U search for the lowest filling of the orbitals (18 atoms, 8 k-points, spin-polarised, light settings): 6.2 min on 4 vCPUs (Intel Xeon).", "r²SCAN+rVV10 single point with independent-particle optics, 2 runs (18 atoms, 64 k-points, spin-polarised): 88 s (1 k-point for the optics, 72 empty bands) and 11 min (142 empty bands, k·p interpolation between the k-points) on 16 vCPUs (Intel Xeon).", "Together these used 15 vCPU-hours."]}}